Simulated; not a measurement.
{"formula": "Sr4BiI5", "space_group": "C2/m", "property": "point defect", "of": {"defect": "C on Bi's site"}, "method": {"name": "HSE06 supercell at one k-point, with the atoms held where r²SCAN+rVV10 left them after a search in PBEsol, and corrected for its size", "program": "VASP 6.6.1, with our DFT code for the band gap and the permittivities, and pydefect 0.10.1 for the correction", "known_error": "Only two deep acceptors' levels were checked, which were 0.06 and 0.13 eV deeper than measured; it binds localised holes less deeply than our study in r²SCAN, by up to 2 eV in the widest gaps."}, "notes": ["Charges from +1 to −1 were calculated, in a supercell of 50 atoms whose images lie 12.5 Å apart. There, at one mean-value k-point, away from Γ, VASP relaxed eight defect structures with PBEsol, and then, with r²SCAN+rVV10, the best at each charge that the defect held. A relaxation stops, often at its first step in the second functional, once it is predicted to gain under 4 meV more in the first or 8 meV in the second, and that gain is counted. One that runs out of steps may have up to 50 meV left. The size correction (after Kumagai and Oba) uses a static permittivity of 6.2 to 8.0 by axis.", "Only the nearest neighbours are listed, so longer bonds may be left out.", "The remaining notes are on the crystal's structure and ground state.", "Without spin–orbit coupling, the gap in r²SCAN+rVV10 of a compound of Pb, Bi or Po can be far wider than the real one, as it is in PbTe and Bi₂Te₃.", "With spin–orbit coupling a gap in r²SCAN+rVV10 is usually too narrow, so it needn't be nearer the real one than the gap without."], "values": {"host_band_gap_eV": 1.99, "stable_charges": [0, -1], "further_charges_may_be_stable": true, "transition_levels": [{"charges": "0/-1", "above_valence_band_eV": 0.59, "below_conduction_band_eV": 1.39}]}, "structure": {"cell": {"a": 20.584, "b": 4.78, "c": 9.294, "beta": 106.03}, "sites": [["Sr", "4i", 0.1651, 0, 0.1063], ["Sr", "4i", 0.4955, 0, 0.7559], ["Bi", "2a", 0, 0, 0], ["I", "2c", 0, 0, 0.5], ["I", "4i", 0.3322, 0, 0.1509], ["I", "4i", 0.3278, 0, 0.6485]], "relaxed_in": "r²SCAN+rVV10", "starting_structure": "a calculated one from the Open Quantum Materials Database"}, "ground_state": {"method": "r²SCAN+rVV10", "program": "our DFT code", "energy_above_hull_meV_per_atom": 7, "magnetic_order": "none"}, "repeats": [{"of": "the study of a defect in HSE06", "report": ["Our DFT code repeated one HSE06 run for each charge that counts, on the structure that was picked from VASP's runs, with its own PAW files. Counting from the valence-band top, it has (0/−1) at 0.60 eV (0.59 eV). VASP's values are in brackets. The gap, the step from the supercell's k-point to the true valence-band top and the permittivity weren't repeated. Our DFT code's orbitals weren't examined, so VASP's runs decide which states count.", "VASP finds no donor level, and the states that our DFT code repeated give none."], "run_times": {"this_calculation": ["Our DFT code, HSE06 single point, 3 runs (50 atoms, 1 k-point): from 3.8 min to 6.6 min (spin-polarised) on 16 vCPUs (Intel Xeon), summing to 15 min.", "pydefect, finite-size charge corrections: 2 s on 4 vCPUs (Intel Xeon).", "Our DFT code, r²SCAN+rVV10 single point with band energies (10 atoms, 48 k-points, bands at 26 k-points): 10 s on 16 vCPUs (Intel Xeon).", "Together these used 4.1 vCPU-hours."]}}], "notes_on_the_results": {"notes": ["VASP then ran HSE06 on three of the defect's structures and on the perfect cell, with the atoms held. Those are the states that were stable in r²SCAN or might become so, and the hybrid hasn't tested any other charge. The valence-band top is the perfect cell's highest level, moved by r²SCAN's step from its k-point to the true top, and the gap of 2.0 eV is HSE06's by our DFT code. These values leave out spin–orbit coupling, which narrows the ground state's gap by 0.28 eV.", "As the Fermi level rises through the gap, the defect's charge goes from 0 to −1. (0/−1) lies 0.59 eV above the valence-band top and 1.39 eV below the conduction-band bottom. No positive state was found to be stable in the gap (but no starting structure put a second hole into the first one's distortion).", "Counting from the valence-band top, the study from r²SCAN+rVV10's energies, in the same gap, has (0/−1) at 0.79 eV. That study's energy at a charge of 0 isn't plain r²SCAN's, whose self-interaction tends to spread a carrier. The trapped hole's energy is taken from its orbital, as calculated in the same structure without that carrier.", "At a charge of −1, it has 6 Sr at 2.77 to 2.83 Å, where Bi had 6 Sr at 3.28 Å. At a charge of 0, with one unpaired electron and 74% of the atoms' spin on one C, it has 6 Sr at 2.76 to 3.04 Å, where Bi had 6 Sr at 3.28 Å.", "With self-interaction taken out, the study in r²SCAN traps a hole 0.79 eV from the valence-band top, at a charge of 0. Methods can differ by half an eV or more on such a carrier, even on one structure."]}, "run_times": {"this_property": ["Our DFT code, r²SCAN single point, 2 runs (10 atoms): 7 s (24 k-points) and 32 s (96 k-points) on 4 vCPUs.", "Our DFT code, r²SCAN single point with band energies (10 atoms, 24 k-points, bands at 74 k-points): 14 s on 16 vCPUs (Intel Xeon).", "Our DFT code, r²SCAN single point with band energies, 2 runs (10 atoms): 13 s (48 k-points, bands at 4 k-points) and 30 s (24 k-points, bands at 37 k-points) on 4 vCPUs (Intel Xeon).", "Our DFT code, HSE06 single point with band energies (10 atoms, 30 k-points, bands at 2 k-points): 2.5 min on 16 vCPUs (Intel Xeon).", "Our DFT code, r²SCAN DFPT Γ-point phonons, permittivity and Born charges with their ground state (10 atoms, 36 k-points, further k-points of its own for the field's response): 2.2 min on 16 vCPUs (Intel Xeon).", "pydefect, finite-size charge corrections, 15 runs: 2 to 4 s each on 4 vCPUs, summing to 35 s.", "Its runs, timed or not, include those on the perfect crystal, and the semilocal search for the defect's structures."]}}